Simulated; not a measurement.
{"fragment": "N(CH3)3", "formula": "C3H9N", "face": "Ni(111)", "about": "Part of a network of reactions for the thermal atomic layer deposition of Ni on itself. The slab was cut from the crystal at rev-vdW-DF2's lattice (a = 3.497 Å), and is 6.1 Å thick, with its lowest 50% of atoms held. It's a magnet in rev-vdW-DF2, with up to 0.7 μB on an atom, and the learned potentials that proposed its structures take no spin. In rev-vdW-DF2's tests of this slab with Cl, CO and an adatom, a finer k-mesh than the energies' moved an energy of adsorption by up to 0.01 eV (0.8%), a wider cell (where the site was the same) by 0.007 eV (0.4%), and more held layers by 0.01 eV (0.6%), where the percentages are of those energies' mean size. r²SCAN+rVV10 makes the clean slab a stronger magnet than rev-vdW-DF2 does (0.81 μB an atom against 0.65), and can stand apart on it: counted from CH₄ and H₂, it puts a C atom 0.48 eV higher, against at most 0.13 on the pure metals without spin.", "method": "Plane-wave PAW DFT. rev-vdW-DF2 made the structures and vibrations, from starts that learned potentials proposed, and r²SCAN+rVV10, optB88-vdW and RPBE are single points on those structures. optB88-vdW is close kin to rev-vdW-DF2, so their agreement shows little, and RPBE has no dispersion, so it binds large fragments too weakly. A star marks what is adsorbed. Each fragment is alone in its cell on a clean face, where a film that grows is crowded and rough. Energies are electronic, with no zero-point energy unless they say so. The slab is Ni64, with its lowest 32 atoms held, in a cell of 0.85 nm² by 22.5 Å, with a dipole correction. Its k-mesh is 2×2 shifted for structures and 3×3 shifted for energies, which are extrapolated from a Gaussian smearing of 0.2 eV. Each energy had a search for lower electronic states. rev-vdW-DF2's also tested for a magnet, and the other methods have spin only where it found one. Free molecules and solids were relaxed in rev-vdW-DF2 too, in cells and meshes of their own, and each method has one cutoff for them and the slab. Atoms count as bonded within 1.22 times the sum of their covalent radii plus 0.1 Å, and hollows of different stacking aren't told apart. Wavenumbers are with the slab held still, so by the reduced mass the stretch of a bond to one of its atoms is too low, by up to about half where that atom is much the lighter.", "search": "The learned potential PET-MAD relaxed 112 starts, which were made by docking it at random sites. It then tried 64 changes to the lowest. Another learned potential relaxed 144 more starts. DFT relaxed 3 of the proposed structures.", "known_errors": ["Against 9 binding energies of H, O and small molecules on Ru, Rh and Ir, derived from measurements, the mean absolute error was 0.33 eV (29% of the mean size) in rev-vdW-DF2, 0.49 (43%) in r²SCAN+rVV10, 0.33 (29%) in optB88-vdW and 0.29 (25%) in RPBE. In rev-vdW-DF2, all of them were too strong. RPBE's error is mostly that of NH₃ and two alkanes, which it binds too weakly or not at all. In rev-vdW-DF2, 7 differences between them of over 0.2 eV (0.61 on average) were 25% off, and 100% had the right sign. So rev-vdW-DF2 missed our pass mark (0.2 eV and 25%, with differences under 50% off and 85% right in sign). Trends between faces are barely tested. No measured case had a halogen, a precursor or a large ligand, or was on Mo or a compound.", "A random 75 early fragments were searched again, about three times as hard and from another seed. In rev-vdW-DF2 that found a state over 0.1 eV lower (3% of a mean formation energy) in 6 of them, by at most 0.8 eV. The larger ones among them had had about 50 to 65 starts on PET-MAD, where later ones have 112."], "adsorption_energy_eV": {"reaction": "N(CH3)3(g) → N(CH3)3*", "rev-vdW-DF2": -1.11, "r²SCAN+rVV10": -1.29, "optB88-vdW": -1.2, "RPBE": 0.0, "range": "1.29 eV, 143% of their mean size (0.18 eV without RPBE)", "signs": "too near zero to tell"}, "formation_energy_eV": {"reaction": "3 CH4(g) + NH3(g) → N(CH3)3* + 3 H2(g)", "rev-vdW-DF2": 1.52, "r²SCAN+rVV10": 1.67, "optB88-vdW": 1.41, "RPBE": 3.17, "range": "1.76 eV, 91% of their mean size (0.26 eV without RPBE)", "signs": "agree"}, "desorption": {"about": "Whole, by detailed balance with an ideal gas, assuming that every collision sticks with no barrier, on 15 sites a nm². It may react sooner. The adsorbate's atoms vibrate harmonically on a rigid slab, with imaginary modes and those under 50 cm⁻¹ raised to that, which understates the entropy of what is loosely bound.", "°C": [200, 300, 400], "rev-vdW-DF2_zero_point_change_on_adsorbing_eV": 0.05, "free_energy_of_adsorption_at_10_Pa_eV": {"rev-vdW-DF2": [0.18, 0.44, 0.69], "r²SCAN+rVV10": [0.0, 0.25, 0.5], "optB88-vdW": [0.09, 0.34, 0.59]}, "log10_rate_constant_per_s": {"rev-vdW-DF2": [6.0, 7.8, 9.1], "r²SCAN+rVV10": [4.0, 6.2, 7.7], "optB88-vdW": [5.0, 7.0, 8.4], "range": [2.0, 1.6, 1.4]}, "unbound_at_this_structure_or_too_weakly_bound_for_a_rate_in": ["RPBE"]}, "in_rev-vdW-DF2": {"bonded": "N to 1 Ni", "bonds_to_the_slab_Å": {"N5–Ni(s)": [2.11]}, "own_bonds_Å": {"C1–N5": 1.48, "N5–C6": 1.48, "N5–C10": 1.48}, "bader_charge_e": 0.09, "bader_charges_e": {"C1": 0.29, "N5": -0.92, "C6": 0.29, "C10": 0.29}, "work_function_eV": {"clean": 5.33, "with_it": 4.01}, "d_band_centre_of_the_bonded_atoms_when_clean_eV": -1.46, "moment_of_the_cell_μB": {"clean": 41.45, "with_it": 41.23}, "largest_move_of_a_slab_atom_Å": 0.25, "wavenumbers_cm-1": "55 71 78 165 209 211 289 337 337 420 420 479 804 974 974 1021 1075 1076 1182 1217 1217 1377 1377 1408 1408 1412 1414 1437 1437 1440 2876 2877 2884 2964 2965 2967 2998 2998 2999", "structure_Å": "C1 0.00 0.00 2.89; H2 0.91 0.51 2.54; H3 -0.02 0.01 4.00; H4 0.01 -1.04 2.54; N5 -1.20 0.70 2.37; C6 -2.40 0.01 2.89; H7 -2.42 -1.03 2.54; H8 -3.31 0.52 2.54; H9 -2.38 0.02 4.00; C10 -1.19 2.08 2.89; H11 -0.29 2.61 2.54; H12 -2.08 2.62 2.54; H13 -1.19 2.06 4.00; Ni(s) -1.20 0.70 0.25"}, "run_times": ["a search for a fragment's poses with the learned potential PET-MAD (77 atoms): 640 s on 16 vCPUs (Intel Xeon).", "relaxations with a learned potential, and not DFT (77 atoms): 17 s on one shared H100.", "rev-vdW-DF2 relaxation of a slab, 4 runs (64 to 77 atoms): 78 to 728 s each on 16 vCPUs (AMD EPYC, Intel Xeon).", "rev-vdW-DF2 single point on a slab, with a search for lower electronic states, 3 runs (64 to 77 atoms): 145 to 243 s each on 16 vCPUs (AMD EPYC, Intel Xeon).", "r²SCAN+rVV10 single point on a slab, with a search for lower electronic states, 2 runs (64 to 77 atoms): 550 to 778 s each on 16 vCPUs (Intel Xeon).", "optB88-vdW single point on a slab, with a search for lower electronic states, 2 runs (64 to 77 atoms): 150 to 158 s each on 16 vCPUs (AMD EPYC).", "RPBE single point on a slab, with a search for lower electronic states, 2 runs (64 to 77 atoms): 115 to 316 s each on 16 vCPUs (AMD EPYC, Intel Xeon).", "rev-vdW-DF2 force constants of an adsorbate by finite differences in the DFT code, 3 runs (77 atoms): 414 to 526 s each on 16 vCPUs (AMD EPYC)."]}